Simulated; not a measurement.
{"formula": "Ca3GeO", "space_group": "Pm-3m", "property": "doping limits", "method": {"name": "r²SCAN supercells of the charged native defects, at one k-point, corrected for their size, and set against HSE06's band edges", "program": "VASP 6.6.1, with our DFT code for the band edges and the permittivity, and pydefect 0.10.1 for the correction", "known_error": "Where two crystals' limits differed by 0.75 eV or more, the one with the lower value had reached the higher measured carrier density in 26 of 26 p-type pairs, mostly against three oxides, and 36 of 47 n-type ones, and in wide gaps the limits can be too hopeful by 0.7 eV or more."}, "notes": ["A limit is the Fermi level at which the first of these native defects costs nothing, and says nothing of whether a dopant dissolves or is shallow.", "The remaining notes are on the crystal's structure and ground state.", "A measured crystal that otherwise matches it is reported with a distortion to a lower symmetry, which the calculated one lacks."], "caution": "Some of these results are doubtful; see the notes after them.", "values": {"host_band_gap_eV": 0.49, "p_type_limit_above_valence_band_eV": -1.06, "n_type_limit_below_conduction_band_eV": -0.22, "growth_for_these_limits": "the best for each doping"}, "structure": {"cell": {"a": 4.705}, "sites": [["Ca", "3c", 0, 0.5, 0.5], ["Ge", "1a", 0, 0, 0], ["O", "1b", 0.5, 0.5, 0.5]], "relaxed_in": "r²SCAN", "starting_structure": "a calculated one from the Materials Project"}, "ground_state": {"method": "r²SCAN", "program": "our DFT code", "energy_above_hull_meV_per_atom": 0, "magnetic_order": "none"}, "notes_on_the_results": {"notes": ["The limits are from vacancies of Ca, Ge and O; interstitial Ca, Ge and O; the antisites O on Ge, O on Ca, Ge on Ca, Ca on O, Ca on Ge and Ge on O. Net charges are in brackets, with any spin. With its electrons paired, each is taken at its usual charges, or, if it has none, at growing charges of both signs, up to one that is too great for it, and beyond 4 only as far as its ions' full charges lead. Unpaired electrons are tried where one of those states has a level for them. A listed state needn't be the defect's stable one anywhere in the gap, and at a high charge may include carriers that the host traps beside it. The supercell has 50 atoms, and its images lie 10.5 Å apart. There, at one mean-value k-point, away from Γ, VASP relaxed 105 defect structures with PBEsol, and then, with r²SCAN, each defect's best at each charge that it held. A relaxation stops, often at its first step in the second functional, once it is predicted to gain under 4 meV more in the first or 8 meV in the second, and that gain is counted. One that runs out of steps may have up to 50 meV left. The size correction (after Kumagai and Oba) uses a static permittivity of 31, from our DFT code's perturbation theory with r²SCAN. That functional gives this crystal a direct gap of only 0.24 eV, so the permittivity is a rough one, from a coarse k-mesh that avoids the points of high symmetry.", "Aligned by the mean electrostatic potential, HSE06's valence-band top lies 0.14 eV below r²SCAN's, and its conduction-band bottom 0.12 eV above r²SCAN's, whose gap is 0.23 eV with the supercell's settings. The chemical potentials are bounded by the crystal's competing phases, calculated in our DFT code with r²SCAN at 0 K, and by O₂ at 1000 K and 1 bar, with free energies from CODATA and the NIST-JANAF tables. Any lower form of its own formula is ignored.", "p-type limit: −1.06 eV, counted from the valence-band top into the gap, and so inside the band. Only with the Fermi level there would the Ge vacancy (3+, spin 1/2) cost nothing. This is in the growth that favours p-type doping most, with chemical potentials, counted from the elements at 0 K, of −0.76 eV for Ca, −0.76 eV for Ge and −5.68 eV for O, in equilibrium with solid CaO from the Materials Project and solid CaGe from the Materials Project.", "In that growth, with the Fermi level at the valence-band top, the formation energies, in the order in which the donors would pin it, are 3.19 eV for the Ge vacancy (3+, spin 1/2), 2.56 eV for the Ge vacancy (2+), 5.58 eV for interstitial Ge (4+), 6.43 eV for Ca on Ge (4+), 4.84 eV for interstitial Ge (3+, spin 1/2), 3.63 eV for interstitial Ge (2+), 1.83 eV for the O vacancy (+, spin 1/2), 6.03 eV for Ca on Ge (3+, spin 1/2), 4.05 eV for O on Ge (2+), 7.21 eV for Ca on O (3+, spin 1/2), 5.37 eV for interstitial Ca (2+), 11.27 eV for Ca on O (4+), 5.82 eV for Ca on Ge (2+, spin 1), 3.07 eV for interstitial Ge (+, spin 1/2), 6.68 eV for Ca on O (2+), 3.96 eV for O on Ge (+, spin 1/2) and 5.80 eV for Ca on Ge (+, spin 1/2). Where a defect costs more at a greater charge, by these energies it never takes that charge with the Fermi level in the gap. Around the Ge vacancy (3+, spin 1/2), its 12 nearest Ca (at first 3.33 Å away) move about 0.15 Å outwards.", "n-type limit: −0.22 eV, counted from the conduction-band bottom into the gap, and so inside the band. Only with the Fermi level there would the Ca vacancy (2−) cost nothing. By HSE06's edges that is too near the edge to tell whether n-type doping is hindered. This is in the growth that favours n-type doping most, with chemical potentials, counted from the elements at 0 K, of 0.00 eV for Ca, −2.27 eV for Ge and −6.44 eV for O, in equilibrium with elemental Ca and solid CaO from the Materials Project.", "In that growth, with the Fermi level at the conduction-band bottom, the formation energies, in the order in which the acceptors would pin it, are 0.43 eV for the Ca vacancy (2−), 3.78 eV for O on Ca (4−), 4.24 eV for Ge on Ca (4−), 4.09 eV for O on Ca (3−, spin 1/2), 4.29 eV for Ge on Ca (3−, spin 1/2), 3.27 eV for interstitial Ge (2−), 3.70 eV for interstitial O (2−), 3.72 eV for O on Ca (2−), 4.88 eV for Ca on Ge (2−, spin 2), 5.35 eV for Ge on Ca (2−, spin 1), 5.60 eV for Ge on O (2−), 3.58 eV for interstitial O (−, spin 1/2), 3.66 eV for interstitial Ge (−, spin 1/2), 4.21 eV for Ca on Ge (−, spin 3/2), 5.31 eV for Ge on Ca (−, spin 1/2), 11.08 eV for Ca on O (2−), 5.93 eV for Ge on O (−, spin 1/2) and 10.73 eV for Ca on O (−, spin 1/2). Where a defect costs more at a greater charge, by these energies it never takes that charge with the Fermi level in the gap. Around the Ca vacancy (2−), its 2 nearest O (at first 2.35 Å away) move about 0.1 Å outwards.", "The O vacancy (2+), the Ge vacancy (4+), O on Ca (2+), O on Ca (+), Ge on Ca (2+), Ge on Ca (+), Ca on Ge (6+) and Ca on Ge (5+) are left out, since each doesn't hold that charge here, and takes electrons from the valence band or from distant atoms. The Ge vacancy (4−), the Ge vacancy (2−), the Ge vacancy (3−), the Ge vacancy (−), interstitial Ge (4−), interstitial Ge (3−), Ge on Ca (6−), Ge on Ca (5−), Ca on O (4−), Ca on O (3−), Ca on Ge (4−) and Ca on Ge (3−) are left out, since each doesn't hold that charge here, and gives electrons to the conduction band or to distant atoms. Whether a defect holds a charge was tested only in PBEsol or r²SCAN, so a state that is left out might be held with the Fermi level between r²SCAN's band edge and HSE06's. Both limits lie beyond r²SCAN's own band edges, so such a state could pin the Fermi level sooner. A hole or an electron in a wide orbital that is made of a band's own states is taken to move with that band's edge from r²SCAN to HSE06. The formation energies above include that change, which is 0.27 eV for interstitial Ge (2+), 0.12 eV for Ge on Ca (−, spin 1/2), 0.12 eV for Ca on O (−, spin 1/2), 0.24 eV for Ca on Ge (2−, spin 2) and 0.12 eV for Ca on Ge (−, spin 3/2). Far inside a band, a charge state that wasn't calculated can form first. So may one that the defect doesn't hold at the band's edge. Such a limit can therefore be too hopeful, by up to about 1 eV.", "Another form of this crystal is 2 meV per atom lower, so this one may be unstable to a distortion that this supercell can't hold.", "The remaining notes are on the crystal's structure and ground state.", "In r²SCAN, a gap as narrow as this crystal's is often half the real one, or less."]}, "run_times": {"this_property": ["Our DFT code, r²SCAN single point (5 atoms, 5×5×5 k-mesh): 4 s on 4 vCPUs (AMD EPYC).", "Our DFT code, HSE06 single point (5 atoms, 128 k-points): 9 s on 16 vCPUs (AMD EPYC).", "Our DFT code, HSE06 single point with band energies (5 atoms, 128 k-points, bands at 2 k-points): 20 s on 16 vCPUs (AMD EPYC).", "Our DFT code, r²SCAN single point with band energies (5 atoms, 256 k-points, bands at 4 k-points): 6 s on 4 vCPUs (AMD EPYC).", "Our DFT code, r²SCAN DFPT permittivity and Born charges with their ground state (5 atoms, 5×5×5 k-mesh): 36 s on 4 vCPUs (AMD EPYC).", "Our DFT code, r²SCAN DFPT Γ-point phonons with their ground state (5 atoms, 5×5×5 k-mesh): 2.2 min on 4 vCPUs (AMD EPYC).", "pydefect, finite-size charge corrections, 147 runs: 1 to 3 s each on 4 vCPUs (AMD EPYC), summing to 5.2 min.", "Its runs, timed or not, include those on the perfect crystal, and any on an element, but not those behind its hull of competing phases."]}}